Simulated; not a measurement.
{"material": "amorphous SiO₂/largely crystalline HfO₂ with an oxide layer of 50% La and 50% Lu, at 3.6×10¹⁴ cations/cm²", "family": "thinner and thicker dipole layers between amorphous silica and largely crystalline hafnia", "design": {"dopant": "Lu", "codopant": "La", "share": 50, "cations": 4}, "added_cations_1e14_per_cm2": {"La": 1.81, "Lu": 1.81}, "method": "Learned potentials made this structure. NEP89 quenched the two films, and PET-MAD relaxed them, and then, with every mass set to 25 u, melted the middle of the stack at 5000 K, held it at 3200 K for 4.5 ps, cooled it to 1400 K in 9 ps and then to 100 K, and relaxed it. r²SCAN at 500 eV (PAW, Γ point, dipole correction) then relaxed it for up to 12 steps, towards 0.12 eV/Å. Atoms tagged 0 stayed where the potentials put them, and those tagged 2 moved as one body. The undoped stacks' and crystalline oxides' values were calculated beforehand in the DFT code, with the same PAW files. A threshold shift is the vacuum step of a blank, which is the same stack with a layer of HfO₂, less this stack's. The blank's layer has as many cations as this one. What HSE06 adds to the blank is taken from a blank with eight. No cell was tested for whether bonds still join the silica to the hafnia.", "check_against_measurements": "At this dose the method failed its check. With La, Al and Y, mean shifts from the blank were 0.165 V off, where predicting no shift gives 0.166, though the three came out in the measured order. From the stack with no layer, which wasn't the check's zero, they were 0.05 V off. The measured values were interpolated or scaled from other doses, and the other elements and quantities are unchecked at this one. Measured with La alone, in other stacks: −55 mV for each 10¹⁴/cm² (Suarez-Segovia et al., IEEE Electron Device Letters), and −0.35 V from a cap of unknown dose (Sato et al., VLSI Symposium 2008). No measured shift was compared for Lu.", "limits": "There is no silicon channel, gate metal or fixed charge, and the layer was put at the interface by hand. The potentials have no explicit long-range electrostatics. PET-MAD's energies favour large dipoles more than r²SCAN's do, so it probably exaggerates differences between layers. The slab's free faces can set its gap. The melt's height is fixed by an assumed volume for each oxide, which the added thickness mostly repeats.", "note": "This is one small glass. Its step scatters from glass to glass by 0.6 to 1.2 V, depending on the layer, so only the mean of many is a prediction. A state's shares are as the DFT code divides it among the atoms, and another division would give other shares.", "zero_of_the_shifts": "The blank only adds HfO₂ to HfO₂, which should shift nothing, yet its vacuum step lies 0.21 ± 0.05 V from that of the stack with no layer, for an unknown cause. So the zero of these shifts is unsure by about that much, and those from the blank were mostly more negative than the measured ones.", "threshold_shift_of_all_cells_V": {"mean": -0.319, "standard_error": 0.07, "cells": 128, "mean_from_the_stack_with_no_layer": -0.106}, "r2SCAN": {"vacuum_step_hafnia_less_silica_eV": -1.088, "slab_gap_eV": 4.148, "highest_filled_state_shares": {"O": 0.95, "Si": 0.01, "Hf": 0.03, "Lu": 0.0, "La": 0.01}, "lowest_empty_state_shares": {"O": 0.39, "Si": 0.0, "Hf": 0.58, "Lu": 0.0, "La": 0.03}, "threshold_shift_V": -0.573, "largest_force_left_eV_per_angstrom": 0.108, "dopants": {"La": {"effective_coordination_number": 5.62, "oxygen_bond_angstrom": 2.479, "share_of_its_oxygens_on_Si": 0.46, "share_of_its_oxygens_on_Hf": 0.77}, "Lu": {"effective_coordination_number": 5.26, "oxygen_bond_angstrom": 2.182, "share_of_its_oxygens_on_Si": 0.5, "share_of_its_oxygens_on_Hf": 0.5}}, "Si_O_Si_bridges": 40, "oxygens_on_one_Si": 15, "O_O_bonds": 0}, "structure_from_the_learned_potentials": {"cell_angstrom": [10.5, 10.5, 28.0], "elements": "O Si O O O O Si O O O Si O O O Si O O Si O Si O Si O O O Si O Si Si O Si Si O O O O Si O O O O O Si O O O O O Si Si Si Si O O O O O O O O Si O O Si Si Si O O Si O Si O O Hf O Hf Hf Hf Hf O Hf O Hf Hf O O Hf O Hf O Hf O Hf O O Hf O O O Hf O Hf O O O O O O O O O O Hf O O O O O O O O O O O Hf Hf Hf O Hf O O Hf O O O O Hf O Hf O Hf O O O Lu Lu O La O O O La O O", "tags": "0101000010011010010001010111010000100011110111101101010110111110100100111122112212211212121122221111122122211221212221111222122111121211122221211111111111", "positions_angstrom": [[2.121, 7.28, 5.217], [6.548, 8.636, 9.909], [10.264, 1.556, 7.952], [5.574, 5.578, 14.839], [2.691, 8.242, 7.707], [8.355, 8.876, 6.772], [4.831, 10.38, 6.101], [0.05, 10.174, 5.992], [6.046, 1.15, 10.639], [6.27, 8.581, 8.34], [0.687, 0.964, 6.729], [10.484, 10.248, 12.372], [1.437, 2.273, 9.761], [10.127, 7.461, 5.588], [1.386, 9.532, 12.441], [0.096, 8.623, 8.004], [5.405, 4.219, 6.367], [6.272, 5.568, 9.947], [1.073, 3.748, 7.557], [0.381, 2.865, 8.711], [3.674, 9.359, 5.523], [8.644, 3.556, 10.502], [3.021, 3.514, 5.694], [6.84, 7.074, 10.277], [0.8, 4.905, 5.233], [4.358, 4.513, 14.503], [4.666, 2.977, 14.497], [3.847, 5.14, 11.579], [0.868, 6.426, 5.801], [5.408, 5.15, 11.239], [1.425, 3.586, 5.982], [3.498, 0.993, 8.324], [4.831, 1.484, 5.627], [4.603, 10.494, 7.693], [7.716, 9.706, 10.289], [6.742, 6.724, 6.61], [9.913, 8.779, 6.542], [4.023, 2.496, 7.926], [3.585, 1.045, 10.04], [1.267, 7.835, 12.572], [8.617, 8.874, 14.274], [7.426, 4.444, 9.881], [6.857, 8.356, 6.854], [3.303, 6.618, 11.213], [2.352, 9.305, 11.082], [9.816, 3.801, 9.418], [0.225, 7.574, 15.466], [1.055, 6.288, 7.42], [2.092, 7.657, 11.165], [9.404, 3.801, 13.506], [1.317, 7.613, 8.31], [9.168, 8.034, 15.511], [0.813, 2.128, 5.579], [2.249, 10.038, 13.695], [2.126, 0.716, 7.471], [4.602, 0.308, 12.639], [3.21, 3.938, 10.666], [6.137, 9.443, 5.858], [8.438, 1.934, 10.542], [1.266, 7.231, 9.855], [4.797, 0.219, 11.063], [9.142, 4.106, 11.915], [6.061, 4.438, 17.06], [5.452, 5.758, 6.98], [7.563, 0.671, 11.062], [3.242, 7.932, 6.189], [4.287, 6.706, 6.374], [5.157, 9.193, 10.609], [4.372, 2.923, 6.383], [5.309, 5.519, 8.587], [2.604, 2.455, 10.817], [0.002, 4.79, 14.142], [4.049, 1.964, 18.468], [7.557, 4.932, 15.857], [2.538, 3.336, 20.762], [4.288, 4.75, 21.248], [6.264, 8.233, 18.76], [9.632, 3.331, 18.625], [4.288, 9.997, 21.261], [6.042, 5.862, 20.967], [4.598, 0.32, 17.472], [9.537, 3.332, 20.766], [0.788, 4.748, 21.248], [2.301, 8.425, 18.635], [2.378, 1.999, 12.274], [2.538, 0.61, 20.965], [9.497, 8.159, 18.777], [4.287, 8.624, 22.733], [9.378, 0.39, 13.964], [7.784, 3.375, 22.72], [2.44, 3.214, 18.654], [3.566, 4.912, 13.129], [9.539, 2.082, 22.349], [2.537, 8.584, 20.778], [4.284, 3.378, 22.718], [0.789, 9.996, 21.261], [7.74, 0.572, 15.325], [7.857, 7.068, 18.79], [0.714, 9.748, 18.986], [0.845, 0.823, 17.367], [0.806, 4.518, 18.928], [7.79, 4.748, 21.251], [0.787, 6.182, 22.778], [6.385, 1.482, 17.833], [4.288, 0.939, 22.778], [6.035, 3.338, 20.764], [6.035, 8.585, 20.778], [0.891, 1.975, 19.094], [0.7, 7.209, 18.723], [0.788, 0.938, 22.779], [0.791, 3.376, 22.718], [0.29, 0.075, 15.552], [2.538, 7.329, 22.357], [4.886, 7.026, 18.144], [7.793, 6.182, 22.781], [9.538, 0.605, 20.97], [6.04, 0.61, 20.967], [4.203, 8.12, 15.077], [6.18, 9.417, 17.076], [1.837, 2.489, 16.787], [7.88, 9.743, 19.149], [9.539, 5.86, 20.963], [9.536, 8.582, 20.776], [4.288, 6.183, 22.777], [5.831, 3.322, 18.628], [7.786, 9.996, 21.263], [6.038, 2.086, 22.348], [3.27, 4.981, 15.69], [4.372, 6.606, 16.3], [9.259, 4.341, 16.888], [7.772, 3.966, 19.167], [2.539, 2.086, 22.347], [9.064, 8.959, 16.924], [2.537, 5.862, 20.962], [2.525, 9.983, 17.193], [9.38, 1.531, 17.641], [7.868, 0.266, 17.245], [7.788, 0.937, 22.783], [9.54, 7.328, 22.357], [0.788, 8.623, 22.733], [6.04, 7.331, 22.359], [4.307, 9.55, 19.1], [7.783, 8.622, 22.734], [4.499, 0.387, 15.51], [2.062, 8.804, 15.376], [3.355, 1.435, 14.037], [9.841, 2.266, 13.719], [0.849, 5.32, 16.079], [4.162, 4.423, 19.146], [7.95, 4.007, 14.217], [2.519, 7.266, 16.931], [6.09, 9.643, 14.324], [7.688, 0.389, 12.639], [8.145, 6.804, 15.776]]}, "structure_after_r2SCAN": {"cell_angstrom": [10.5, 10.5, 28.0], "elements": "O Si O O O O Si O O O Si O O O Si O O Si O Si O Si O O O Si O Si Si O Si Si O O O O Si O O O O O Si O O O O O Si Si Si Si O O O O O O O O Si O O Si Si Si O O Si O Si O O Hf O Hf Hf Hf Hf O Hf O Hf Hf O O Hf O Hf O Hf O Hf O O Hf O O O Hf O Hf O O O O O O O O O O Hf O O O O O O O O O O O Hf Hf Hf O Hf O O Hf O O O O Hf O Hf O Hf O O O Lu Lu O La O O O La O O", "tags": "0101000010011010010001010111010000100011110111101101010110111110100100111122112212211212121122221111122122211221212221111222122111121211122221211111111111", "positions_angstrom": [[2.121, 7.28, 5.217], [6.513, 8.593, 9.915], [10.264, 1.556, 7.952], [5.379, 5.278, 15.069], [2.691, 8.242, 7.707], [8.355, 8.876, 6.772], [4.831, 10.38, 6.101], [0.05, 10.174, 5.992], [5.95, 1.085, 10.748], [6.27, 8.581, 8.34], [0.687, 0.964, 6.729], [10.232, 9.922, 12.518], [1.491, 2.263, 9.691], [10.127, 7.461, 5.588], [1.169, 9.271, 12.497], [0.096, 8.623, 8.004], [5.405, 4.219, 6.367], [6.274, 5.525, 9.952], [1.073, 3.748, 7.557], [0.381, 2.865, 8.711], [3.674, 9.359, 5.523], [8.602, 3.471, 10.591], [3.021, 3.514, 5.694], [6.828, 7.037, 10.27], [0.8, 4.905, 5.233], [4.131, 4.3, 14.572], [4.374, 2.758, 14.475], [3.852, 5.059, 11.604], [0.868, 6.426, 5.801], [5.406, 5.124, 11.243], [1.425, 3.586, 5.982], [3.498, 0.993, 8.324], [4.831, 1.484, 5.627], [4.603, 10.494, 7.693], [7.657, 9.67, 10.325], [6.742, 6.724, 6.61], [9.913, 8.779, 6.542], [4.023, 2.496, 7.926], [3.543, 0.964, 10.049], [1.119, 7.58, 12.549], [8.276, 8.574, 14.421], [7.432, 4.394, 9.909], [6.857, 8.356, 6.854], [3.251, 6.507, 11.198], [2.178, 9.168, 11.152], [9.823, 3.704, 9.545], [0.001, 7.377, 15.505], [1.055, 6.288, 7.42], [2.006, 7.508, 11.176], [9.215, 3.526, 13.639], [1.317, 7.613, 8.31], [8.916, 7.734, 15.624], [0.813, 2.128, 5.579], [2.028, 9.789, 13.75], [2.126, 0.716, 7.471], [4.405, 0.146, 12.661], [3.268, 3.795, 10.751], [6.137, 9.443, 5.858], [8.349, 1.853, 10.633], [1.235, 7.136, 9.822], [4.712, 0.12, 11.099], [9.012, 3.962, 12.059], [5.899, 3.699, 17.099], [5.452, 5.758, 6.98], [7.468, 0.595, 11.151], [3.242, 7.932, 6.189], [4.287, 6.706, 6.374], [5.096, 9.118, 10.598], [4.372, 2.923, 6.383], [5.309, 5.519, 8.587], [2.564, 2.357, 10.842], [-0.193, 4.444, 14.382], [3.644, 1.536, 18.587], [7.307, 4.546, 16.008], [2.149, 2.822, 20.941], [3.9, 4.236, 21.427], [5.902, 7.815, 18.899], [9.259, 2.93, 18.803], [3.899, 9.484, 21.44], [5.654, 5.348, 21.147], [4.226, -0.092, 17.611], [9.148, 2.818, 20.945], [0.399, 4.234, 21.427], [1.883, 8.076, 18.79], [2.2, 1.858, 12.256], [2.149, 0.096, 21.144], [9.119, 7.764, 18.916], [3.898, 8.11, 22.912], [9.114, 0.108, 14.087], [7.395, 2.861, 22.9], [2.078, 2.819, 18.849], [3.58, 4.883, 13.155], [9.15, 1.568, 22.529], [2.148, 8.07, 20.957], [3.896, 2.864, 22.898], [0.4, 9.482, 21.44], [7.452, 0.276, 15.483], [7.511, 6.665, 18.94], [0.308, 9.309, 19.198], [0.485, 0.523, 17.499], [0.429, 4.098, 19.194], [7.401, 4.234, 21.43], [0.399, 5.668, 22.958], [5.998, 0.985, 18.095], [3.9, 0.425, 22.957], [5.646, 2.824, 20.943], [5.647, 8.072, 20.957], [0.553, 1.535, 19.267], [0.305, 6.794, 18.64], [0.4, 0.424, 22.959], [0.402, 2.863, 22.898], [0.036, -0.216, 15.631], [2.15, 6.815, 22.536], [4.833, 6.443, 18.075], [7.405, 5.668, 22.96], [9.149, 0.091, 21.149], [5.651, 0.096, 21.146], [3.944, 7.944, 15.098], [5.828, 9.016, 17.182], [1.384, 2.242, 16.971], [7.511, 9.301, 19.3], [9.151, 5.346, 21.142], [9.148, 8.068, 20.956], [3.899, 5.669, 22.956], [5.477, 2.872, 18.77], [7.398, 9.482, 21.442], [5.65, 1.572, 22.528], [2.976, 4.787, 15.672], [4.071, 6.412, 16.299], [8.974, 3.957, 17.089], [7.397, 3.546, 19.355], [2.15, 1.573, 22.526], [8.769, 8.63, 17.055], [2.148, 5.348, 21.142], [2.133, 9.69, 17.397], [9.004, 1.136, 17.821], [7.508, -0.129, 17.406], [7.4, 0.423, 22.962], [9.151, 6.814, 22.536], [0.4, 8.11, 22.912], [5.651, 6.817, 22.538], [3.927, 9.011, 19.207], [7.395, 8.108, 22.914], [4.116, 0.147, 15.658], [1.771, 8.628, 15.487], [3.078, 1.202, 14.055], [9.614, 1.967, 13.77], [0.509, 5.113, 16.345], [3.805, 3.986, 19.303], [7.752, 3.693, 14.346], [2.294, 7.057, 17.054], [5.798, 9.439, 14.425], [7.503, 0.226, 12.717], [8.092, 6.381, 15.935]]}, "run_times": ["melt and quench of 2 cells with the learned potential PET-MAD, 64 runs (154 atoms): 2,233 to 4,545 s each on 4 vCPUs (AMD EPYC, Intel Xeon).", "r²SCAN relaxation, 128 runs (154 atoms): 103 to 852 s each on 16 vCPUs (AMD EPYC, Intel Xeon).", "HSE06 single point, 4 runs (154 atoms): 422 to 694 s each on 16 vCPUs (AMD EPYC)."]}